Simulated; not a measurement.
{"molecule": "BF3(OMe2)", "what": "The cross section and rate for the ionisation of (dimethyl ether)trifluoroboron by electrons, with its polarisability, in the gas", "formula": "C2H6BF3O", "ligands": {"OMe2": "dimethyl ether"}, "about": "Each species is calculated as one molecule in vacuum, in its lowest form found. Molecules are chosen to fill series, and some have never been made.", "series": ["The ions of MF3(OMe2), in the gas", "The ions of B(OMe2)X3, in the gas", "The ions of BF3L (L neutral), in the gas"], "method": {"structure": "The lowest form found of the neutral, a singlet, from starts that the learned potential OrbMol-v2 proposed. It was relaxed in ωB97X-D3(BJ), in PySCF.", "cross_section": "The binary-encounter-Bethe (BEB) model of Kim and Rudd (Phys. Rev. A 50, 3954), a formula with no fitted constant, on the binding and kinetic energies of Hartree–Fock orbitals from PySCF 2.15.1. Those are in def2-TZVP. The level with the largest share (97%) of the orbital that ωB97X-D3(BJ)'s ion lacks is moved to ωB97M-V's vertical ionisation energy, as is any that lies above that, and the others keep Hartree–Fock's energies, which are often too deep. The rates depend strongly on those levels, so they're rougher than the peak. It's the total over all the ions that a collision gives, but leaves out excitation followed by autoionisation. Orbitals of like energies are listed together.", "on_G₀W₀'s_levels": "The same sum, on ωB97X-D3(BJ)'s orbitals in that basis, with their binding energies from PySCF's G₀W₀ (density-fitted, by analytic continuation), and with no level moved. Each estimates a band of the photoelectron spectrum, without spin–orbit coupling, though beyond about 20 eV a real band often breaks up into satellites. Levels that DFT puts deeper than 40 eV only keep DFT's energies, and are marked so. A level's make-up is Löwdin's, in the free atoms' orbitals.", "dipole_and_polarisability": "ωB97M-V without its VV10 term, in PySCF, with all electrons in x2c-TZVPPall and diffuse functions. The polarisability is the electronic part alone, from the dipole in small static fields."}, "checks_against_measurements": ["On 13 measured peak cross sections of main-group molecules (etchants, CO2 and halides of Si, Ga, Ge and Sn), BEB on Hartree–Fock's levels is off by a mean of 1.54 Å² (20.6%), and it misses the limits that were set beforehand (20% in values, 50% in their differences, and 85% of those with the right sign). Its mean signed error is -9.8%, and its largest is 3.71 Å². Its differences between related molecules are 38% off, and 10 of the 11 that are clearly not zero have the right sign. On those 13, BEB on G₀W₀'s levels is off by 22.7%, and misses the limits too. On 7 more (alcohols, oxides of nitrogen and C2H2), which are too few to judge, the two are off by 12.5% and 20.6%, or 16.1% and 19.5% with a rough value for SiMe4.", "The rates, and the cross sections away from the peak, aren't checked.", "On 240 measured photoelectron bands up to 20 eV, of 50 small closed-shell molecules with no metal (matched in order), G₀W₀ is off by a mean of 0.24 eV (1.6%) and at most 1.0 eV, which passes the limit of 3% that was set beforehand. On 58 measured first bands of closed shells, many with heavy atoms, G₀W₀ is off by a mean of 0.15 eV (1.3%) and at most 0.5 eV, which passes the limit of 3% that was set beforehand. Radicals' aren't checked.", "On 16 measured polarisabilities (of hydrides, halides, three metallocenes and OsO4), ωB97M-V is off by a mean of 0.31 Å³ (3.6%), which passes the limit of 6% that was set beforehand, as do its trends. It had no case like this one, so this counts as unchecked."], "vertical_ionisation_energy_eV": {"ωB97M-V": 12.13, "PBE0-D3(BJ)": 11.92, "r²SCAN-D4": 11.57, "B2GP-PLYP-D3(BJ)": 12.29, "CCSD(T)": 12.39}, "Hartree–Fock_orbitals_[binding_eV,kinetic_eV,electrons]": [[13.9, 53.3, 2, "moved to the ionisation energy"], [15.3, 52.7, 2], [15.5, 42.7, 2], [16.1, 78.5, 2], [16.3, 43.9, 2], [16.6, 85.9, 2], [17.0, 78.6, 4], [17.3, 82.7, 2], [17.5, 64.0, 2], [18.9, 51.2, 2], [19.4, 54.0, 2], [20.0, 70.7, 2], [20.1, 62.9, 2], [20.6, 59.8, 2], [21.9, 66.1, 2], [25.7, 42.8, 2], [27.8, 41.1, 2], [39.7, 70.2, 2], [42.5, 105.0, 4], [43.8, 96.9, 2], [210.2, 296.9, 2], [308.0, 436.0, 4], [562.0, 794.4, 2], [714.6, 1013.3, 6]], "BEB_cross_section_Å²": {"15 eV": 0.178, "20 eV": 1.37, "30 eV": 4.76, "50 eV": 8.51, "70 eV": 10.0, "100 eV": 10.6, "200 eV": 9.42, "500 eV": 6.05, "1000 eV": 3.81}, "its_peak": {"eV": 104, "Å²": 10.6}, "BEB_rate_coefficient_for_Maxwellian_electrons_m³_per_s": {"kT = 2 eV": {"value": 3.6e-17, "with_the_methods'_highest_and_lowest_ionisation_energies": [3.3e-17, 4.5e-17]}, "kT = 3 eV": {"value": 5.2e-16, "with_the_methods'_highest_and_lowest_ionisation_energies": [4.9e-16, 5.8e-16]}, "kT = 5 eV": {"value": 5.6e-15, "with_the_methods'_highest_and_lowest_ionisation_energies": [5.5e-15, 5.9e-15]}, "kT = 10 eV": {"value": 4.5e-14, "with_the_methods'_highest_and_lowest_ionisation_energies": [4.4e-14, 4.6e-14]}}, "on_G₀W₀'s_levels": {"G₀W₀_levels_[binding_eV,kinetic_eV,electrons,make-up]": [[12.6, 60.2, 2, "58% O 2p, 20% H 1s"], [14.0, 92.7, 2, "98% F 2p"], [14.4, 78.3, 6, "71% F 2p"], [15.2, 83.6, 4, "96% F 2p"], [15.3, 41.4, 2, "47% C 2p, 30% H 1s"], [15.7, 32.4, 2, "57% C 2p, 34% H 1s"], [16.0, 51.9, 2, "42% F 2p, 29% C 2p"], [17.7, 71.4, 4, "73% F 2p"], [18.2, 43.0, 2, "34% C 2p, 31% O 2p"], [18.2, 49.6, 2, "31% C 2p, 29% O 2p"], [18.8, 68.0, 2, "64% F 2p"], [19.8, 54.9, 2, "29% O 2p, 25% F 2p"], [23.2, 43.9, 2, "34% C 2s, 32% H 1s"], [25.1, 42.9, 2, "46% C 2s, 27% H 1s"], [34.1, 71.7, 2, "59% O 2s"], [36.6, 105.7, 4, "84% F 2s"], [37.7, 95.0, 2, "74% F 2s"], [189.5, 296.5, 2, "99% B 1s", "DFT's"], [281.9, 435.6, 4, "99% C 1s", "DFT's"], [525.6, 793.8, 2, "100% O 1s", "DFT's"], [672.9, 1012.8, 6, "100% F 1s", "DFT's"]], "BEB_cross_section_Å²": {"15 eV": 0.207, "20 eV": 2.07, "30 eV": 6.0, "50 eV": 10.1, "70 eV": 11.6, "100 eV": 12.1, "200 eV": 10.7, "500 eV": 6.78, "1000 eV": 4.25}, "its_peak": {"eV": 100, "Å²": 12.1}, "BEB_rate_coefficient_for_Maxwellian_electrons_m³_per_s": {"kT = 2 eV": 4.8e-17, "kT = 3 eV": 7.2e-16, "kT = 5 eV": 7.6e-15, "kT = 10 eV": 5.7e-14}, "agreement": "Its first level, at 12.62 eV, is 4% above ωB97M-V's vertical ionisation energy. Its peak is 15% above that on Hartree–Fock's levels, and its rate at kT = 3 eV is 39% above theirs."}, "in_ωB97M-V": {"dipole_moment_D": 5.48, "mean_polarisability_Å³": 7.08}, "atoms_in_ωB97X-D3(BJ)_Å": "B 0.000 0.000 0.000; F -0.626 -0.101 -1.204; F -0.798 0.309 1.058; F 0.928 -0.977 0.246; C 1.592 1.821 1.028; O 0.937 1.390 -0.180; C 1.821 1.353 -1.316; H 0.827 1.855 1.810; H 2.012 2.822 0.855; H 2.384 1.106 1.298; H 2.225 2.363 -1.473; H 1.219 1.042 -2.176; H 2.631 0.631 -1.134", "run_times": ["ωB97X-D3(BJ) relaxations of a neutral species, with its vibrations, and its single points in four functionals and with spin–orbit coupling, and its ions at that structure, its Hartree–Fock orbitals and its dipole in small fields, in PySCF (13 atoms): 307 s on 8 vCPUs (AMD EPYC).", "ωB97X-D3(BJ) single points of a neutral and its cation, with the neutral's Hartree–Fock orbitals and G0W0 levels, in PySCF (13 atoms): 66 s on 4 vCPUs (AMD EPYC)."]}